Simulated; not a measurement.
{"formula": "K2CrS3", "space_group": "C2/c", "property": "relaxed structure and formation energy", "method": {"name": "r²SCAN+rVV10", "program": "dft"}, "notes": ["A learned potential took the relaxation's first steps, and DFT finished it. No distortion of lower symmetry was looked for, except any that an order of spins or orbitals brings, so the crystal may be unstable against one.", "The hull is built from a list of measured and predicted phases of these elements, in the same method. Most of those were relaxed by a learned potential and then loosely by DFT, which in a few left the potential's cell as it was.", "In our tests the cohesive energies of 22 transition metals missed by 0.4 eV per atom on average, and a compound carries its elements' errors in proportion.", "A label such as S1 counts that element's sites, in the structure's order.", "The formation energy is relative to bcc K, antiferromagnetic bcc Cr and orthorhombic S₈.", "Our list of phases has no other structure of this formula, so none was compared.", "Without a U, the gap in r²SCAN+rVV10 of a compound with moments on an open d shell can be several times too narrow.", "r²SCAN+rVV10 can choose the wrong magnetic order, or give one to a crystal that really has none."], "caution": "Some of these results are doubtful; see the notes after them.", "structure": {"cell": {"a": 11.412, "b": 8.157, "c": 6.474, "beta": 97.42}, "sites": [["K", "8f", 0.1583, 0.1592, 0.1926], ["Cr", "4e", 0, 0.5772, 0.25], ["S", "4e", 0, 0.8435, 0.25], ["S", "8f", 0.1308, 0.4571, 0.488]], "relaxed_in": "r²SCAN+rVV10", "before_relaxation": {"source": "a calculated one from the Alexandria database", "space_group": "C2/c", "cell": {"a": 11.767, "b": 8.24, "c": 6.51, "beta": 97.86}, "sites": [["K", "8f", 0.1584, 0.1576, 0.1946], ["Cr", "4e", 0, 0.5775, 0.25], ["S", "4e", 0, 0.8422, 0.25], ["S", "8f", 0.1272, 0.458, 0.4902]]}}, "values": {"formation_energy_eV_per_atom": -1.165, "energy_above_hull_meV_per_atom": 61, "cohesive_energy_eV_per_atom": 3.64, "band_gap_eV": 0.51, "gap_is_direct": true, "least_direct_gap_eV": 0.51, "density_g_per_cm3": 2.52, "volume_Å3_per_atom": 24.9, "magnetic_order": "ferromagnetic", "kind_of_order_is_decided_in_this_method": false, "net_moment_μB_per_formula_unit": 2.0, "dimensions_of_bonding": 3, "is_polar": false, "nearest_neighbours_Å": {"Cr–S": 2.17, "K–S": 3.11}, "neighbours": {"K": "6 S at 3.11 to 3.40 Å", "Cr": "5 S (1 at 2.17, 2 at 2.23 and 2 at 2.42 Å) [CrS₅ trigonal bipyramid]", "S1": "1 Cr at 2.17 Å and 4 K (2 at 3.18 and 2 at 3.19 Å)", "S2": "2 Cr at 2.23 and 2.42 Å (97° apart) and 4 K at 3.11 to 3.40 Å"}, "shortest_distances_of_other_pairs_Å": {"Cr–Cr": 3.47, "K–K": 3.76, "K–Cr": 3.84}, "lowest_mixture_of_other_formulas": [{"formula": "KCrS2", "space_group": "R-3m", "share_of_atoms": 0.667, "formation_energy_eV_per_atom": -1.281, "structure_is_from": "the Materials Project"}, {"formula": "K2S2", "space_group": "P-62m", "share_of_atoms": 0.333, "formation_energy_eV_per_atom": -1.119, "structure_is_from": "the Materials Project"}], "energy_above_that_mixture_meV_per_atom": 61}, "notes_on_the_results": {"notes": ["Through its 5 S, Cr shares edges with 2 Cr. That count leaves out K.", "The relaxed crystal is itself among the listed phases, one from Alexandria.", "The magnetic order is undecided, since the lowest states are too close to rank with confidence.", "The gap depends on the order: in r²SCAN+rVV10 and on the same k-points, another state, with opposed spins and no net moment, has a gap that is 0.13 eV wider.", "The band gap is direct, at Γ. Both edges of the gap belong to the majority spin. The valence bands are as high at a point near k = (0.27, 0.13, 0.27), to within 0.01 eV. Here k is in the reciprocal axes of the conventional cell."], "on_the_method": {"known_error": "On compounds with a large volume per atom in our tests, it missed measured formation enthalpies by 0.06 eV per atom and volumes by 1.7% on average. Its competing phases and elements may have used any of our builds. Put on one zero, their energies agreed within 0.13 meV per atom in nine of ten, but about one magnetic run in fifty ended in another state."}}, "run_times": {"relaxation_and_ground_state": ["The learned potential PET-OMat, first guess at the structure, which DFT may not use (12 atoms): 8 s on 4 vCPUs (AMD EPYC).", "r²SCAN+rVV10 single point, 2 runs (12 atoms): 17 s (64 k-points, light settings) and 19 s (30 k-points, spin-polarised) on 4 vCPUs (Intel Xeon).", "r²SCAN+rVV10 single point, 15 runs (spin-polarised): from 6 s (12 atoms, 64 k-points, light settings) to 34 s (48 atoms, 20 k-points, light settings) on 16 vCPUs (Intel Xeon), summing to 4.2 min.", "r²SCAN+rVV10 relaxation (12 atoms, 60 k-points, spin-polarised, 5 steps): 7 s on 16 vCPUs (AMD EPYC).", "r²SCAN+rVV10 single point with band energies, 2 runs (12 atoms, 144 k-points, spin-polarised): 25 s (bands at 118 k-points) and 32 s (bands at 29 k-points) on 16 vCPUs (Intel Xeon).", "Together these used 87 vCPU-minutes."]}}